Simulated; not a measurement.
{"formula": "URh2B2C", "space_group": "I4/mmm", "property": "orbital make-up of the electronic states", "method": {"name": "r²SCAN, with Löwdin's projections of the states", "program": "our DFT code", "known_error": "In our tests on 61 crystals, our DFT code and VASP agreed within 0.05 eV on a centre and 1 point on a share nine times in ten, but another choice of orbitals often changes a share by 10 to 60% of itself, and typically moves a centre by 0.1 eV, or by 0.3 for an early metal's d and 0.7 for a metal's p."}, "notes": ["Our DFT code projects the states on free atoms' orbitals, made orthogonal by Löwdin's method, and our own script averages over energy, so counts and shares are approximate.", "A shell's centre is the mean energy of the middle 80% of its filled states, over all its element's atoms, and its marks are the means around their 10% and 90% points. Its count includes its share of the bonds, so a formally empty shell has one too.", "Energies are from the Fermi level, and states are counted down to −12 eV, or −17 for U 6d, B 2p and C 2p. A shell may have gaps between its marks, so its centre is a mean and needn't be a level. Weight in a distant band can pull a mark far out, and the centre too.", "In reality the 5f states of U are much changed by spin–orbit coupling and by correlation, which are left out, so their figures are only a rough guide.", "Densities of states are of both spins, and are converged to about 5%, except beside narrow peaks and in dips. Those at the Fermi level are averaged over about 0.1 eV, so beside a steep edge they take in its tail.", "The rest of the states lies in shells that aren't named, such as most elements' outer s, or in no orbital, as between the atoms. Most metals' empty p shells aren't projected on, so their neighbours' counts and shares take in part of that weight.", "The d shell of U is wide enough to take in part of the neighbours' states, so its weight in the filled states and at the Fermi level can be too high.", "The remaining notes are on the crystal's structure and ground state.", "A partly filled 5f shell has several states in r²SCAN, and a calculation can end in one that is up to 0.1 eV per atom above the lowest, with another gap and another ranking of the magnetic orders. In our tests, r²SCAN's volumes for metals with moments on uranium ran from 4% too small to 7% too large.", "DFT can miss strong correlation in the 5f bands of uranium, so the real states at the Fermi level may be quite different.", "r²SCAN can give a metal moments that are too large, or that the real one lacks, and can choose the wrong order."], "caution": "The crystal's structure or ground state is in some doubt; see the notes after the results.", "values": {"filled_shells": {"U 6d": {"electrons_per_atom": 2.3, "centre_eV": -3.63, "lower_mark_eV": -10.3, "upper_mark_eV": -0.6}, "U 5f": {"electrons_per_atom": 2.8, "centre_eV": -1.01, "lower_mark_eV": -3.0, "upper_mark_eV": -0.3}, "Rh 4d": {"electrons_per_atom": 8.1, "centre_eV": -3.17, "lower_mark_eV": -5.9, "upper_mark_eV": -1.2}, "B 2p": {"electrons_per_atom": 2.4, "centre_eV": -4.78, "lower_mark_eV": -8.4, "upper_mark_eV": -1.5}, "C 2p": {"electrons_per_atom": 3.2, "centre_eV": -4.65, "lower_mark_eV": -9.5, "upper_mark_eV": -1.3}}, "states_at_the_fermi_level_per_eV_per_atom": 0.27, "mean_states_per_eV_per_atom_in_ranges_from_the_fermi_level": {"−1.5 to 0 eV": 0.71, "−0.3 to 0 eV": 0.31, "0 to 0.3 eV": 0.41, "0 to 1.5 eV": 0.87}, "shares_at_the_fermi_level_percent": {"U 5f": 47, "Rh 4d": 21, "U 6d": 15, "B 2p": 6, "C 2p": 6, "the rest": 5}, "states_at_the_fermi_level_per_eV_per_atom_of_its_element": {"U 6d": 0.25, "U 5f": 0.77, "Rh 4d": 0.17, "B 2p": 0.05, "C 2p": 0.094}}, "structure": {"cell": {"a": 3.806, "c": 10.205}, "sites": [["U", "2a", 0, 0, 0], ["Rh", "4d", 0, 0.5, 0.25], ["B", "4e", 0, 0, 0.3523], ["C", "2b", 0, 0, 0.5]], "relaxed_in": "r²SCAN", "starting_structure": "a calculated one from the Materials Project"}, "ground_state": {"method": "r²SCAN", "program": "our DFT code", "energy_above_hull_meV_per_atom": 0, "magnetic_order": "antiferromagnetic", "kind_of_order_is_decided_in_this_method": false}, "notes_on_the_results": {"notes": ["Within 1.5 eV of the Fermi level the density of states, per eV and atom and averaged over about 0.1 eV, is highest (1.58) at the upper end of that range. Within 1.5 eV of the Fermi level it is lowest (0.27) at −0.05 eV.", "The remaining notes are on the crystal's structure and ground state.", "The ground state's moments on uranium are the spins alone, without the orbital moments that spin–orbit coupling brings. The real moments on uranium, and their order, may be quite different, and in many such metals they vanish.", "The magnetic order is undecided, since the lowest states are too close to rank with confidence.", "In its magnetic order, a distortion strains the crystal by up to 0.9% and shifts atoms by up to 0.01 Å, which is averaged out in the structure that is given."]}, "run_times": {"this_property": ["Our DFT code, r²SCAN single point with density of states (12 atoms, 500 k-points, 2,916-point k-mesh for the density of states, spin-polarised): 1.7 min on 16 vCPUs (AMD EPYC)."]}}